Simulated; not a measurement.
{"formula": "HfMo2", "space_group": "Fd-3m", "property": "optical response and colour of a metal", "method": {"name": "r²SCAN", "program": "dft", "known_error": "In our tests on 21 metals, its reflectance near 633 nm missed the measured one by 4 percentage points in the median, but by 19 to 28 in copper, TiN and AuAl₂, and in an earlier test by 38 in VN."}, "notes": ["The spectrum is that of independent particles, without local fields or spin–orbit coupling. The free electrons' damping isn't calculated, but taken as 0.1 eV. The transitions between bands are smeared by 0.1 eV, and their lifetimes, which would smooth peaks and dips, are left out.", "A reflectance is a flat surface's at normal incidence, and the colour is that of its mirror reflection in daylight. They and ε are means over polarisations. The film is free-standing and has that mean ε, and the sunlight is AM1.5G. The sphere is far smaller than the wavelength, and a value for a range is a mean over photon energy.", "The lowest plasmon is taken as the first energy at which ε₁ rises through zero with an ε₂ under 2, or under 5 if that zero is sharp. The strongest peak of energy loss can lie far higher. Over 8 eV ε₁ often grazes zero, so the plasmon can be many eV wide, and another zero could have counted. Its energy hasn't been tested against measurement."], "structure": {"origin_choice": 2, "cell": {"a": 7.551}, "sites": [["Hf", "8a", 0.125, 0.125, 0.125], ["Mo", "16d", 0.5, 0.5, 0.5]], "relaxed_in": "r²SCAN", "starting_structure": "a measured one from the Crystallography Open Database"}, "values": {"unscreened_plasma_energy_of_free_electrons_eV": 5.13, "lowest_plasmon_eV": 10.33, "interband_onset_eV": null, "reflectance_percent": {"450 nm": 63, "550 nm": 65, "633 nm": 64, "650 nm": 64}, "permittivity_at_633_nm": {"ε1": 2.4, "ε2": 41}, "interband_ε2": {"0.5 eV": 22, "0.75 eV": 21, "1 eV": 38, "1.25 eV": 43, "1.5 eV": 46, "2 eV": 40, "3 eV": 23, "5 eV": 10}, "colour_CIELAB": {"L*": 84, "a*": -2, "b*": 1, "C*": 2}, "sunlight_absorbed_by_an_opaque_piece_percent": 36, "daylight_through_a_10_nm_film_percent": 10, "absorption_of_a_small_sphere_in_water_um2_per_um3": {"400 to 700 nm": 8.7, "700 to 1350 nm": 2.7}, "mean_interband_ε2_from_800_to_2500_nm": 34}, "ground_state": {"method": "r²SCAN", "program": "dft", "energy_above_hull_meV_per_atom": 0, "magnetic_order": "none"}, "notes_on_the_results": {"notes": ["The mean ε₁ first rises through zero at 0.73 eV, but with an ε₂ of 27 that is too damped to count as a plasmon. The lowest zero that is sharp, or has little loss, is the plasmon at 10.33 eV.", "Up to 8 eV, the mean ε₂ of the transitions between bands has local peaks of 48 at 1.6 eV and 12 at 5.8 eV. It is already over 1 at 0.3 eV, the lowest energy that is looked at, so no onset is given. A clear window, in which it stays under 1 just above the plasmon, is looked for only where the plasmon lies under 5 eV.", "Between 0.5 and 5 eV, a small sphere of it in water absorbs with its most prominent peak at 4.68 eV, where its cross-section for each volume is 57 μm² per μm³ and ε is −2.7 + 8.8i. The sphere's plasmon needs ε₁ near −3.5 and a small ε₂."]}, "run_times": {"this_property": ["r²SCAN single point with independent-particle optics (6 atoms, 8×8×8 k-mesh, 63 empty bands): 1.7 min on 4 vCPUs (AMD EPYC)."]}}